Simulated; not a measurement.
{"formula": "Hf2GaSb3", "space_group": "P-4m2", "property": "Mössbauer parameters", "of": {"nucleus": "121Sb"}, "method": {"name": "r²SCAN", "program": "dft", "known_error": "In our tests its isomer shifts missed 16 measured ones by 0.5 mm/s on average, and its quadrupole couplings missed 83 measured ones of various elements, three of them Sb's, by 10% in the median."}, "notes": ["The parameters are for atoms at rest. The coupling is eQVzz, for a tabulated quadrupole moment Q of −543 mb (Stone, IAEA, INDC(NDS)-0833, 2021). A site's number counts its element's sites in the structure's order.", "The isomer shift is against InSb, from the density at the nucleus by a straight line that is fitted to measured shifts. In our tests that line put InSb itself at +0.47 mm/s, and not at zero. How well it ranks similar crystals hasn't been tested.", "Spin–orbit coupling is left out, which can move the gradients at and beside Hf and Sb. In our tests it moved some heavy elements' by next to nothing, and Bi's in Bi₂Se₃ by over half."], "values": {"sites": {"Sb1": {"isomer_shift_mm_per_s": 1.16, "quadrupole_coupling_mm_per_s": 9.08, "Vzz_1e21_V_per_m2": -20.7, "asymmetry": 0, "Vzz_axis": "along c"}, "Sb2": {"isomer_shift_mm_per_s": 0.56, "quadrupole_coupling_mm_per_s": -2.69, "Vzz_1e21_V_per_m2": 6.13, "asymmetry": 0.33, "Vzz_axis": "along c (towards a neighbouring Hf)"}}, "mean_isomer_shift_mm_per_s": 0.76}, "structure": {"cell": {"a": 3.908, "c": 8.685}, "sites": [["Hf", "2g", 0, 0.5, 0.2605], ["Ga", "1a", 0, 0, 0], ["Sb", "1b", 0.5, 0.5, 0], ["Sb", "2g", 0, 0.5, 0.6151]], "relaxed_in": "r²SCAN", "starting_structure": "a calculated one from the Materials Project"}, "ground_state": {"method": "r²SCAN", "program": "dft", "energy_above_hull_meV_per_atom": 0, "magnetic_order": "none"}, "notes_on_the_results": {"notes": ["By Löwdin's projections, Sb1's valence shell holds 1.39 s and 3.34 p electrons, of which the p orbital along the axis of Vzz holds 1.28 electrons, and the two across it 1.03 each on average; Sb2's valence shell holds 1.57 s and 3.50 p electrons, of which the p orbital along the axis of Vzz holds 1.14 electrons, and the two across it 1.18 each on average. These counts move charge from anions to cations, so they compare only between sites with like neighbours, and to about 0.03 electron. They can explain a change of tens of percent in a gradient, but no smaller one. In a few test crystals an s electron was worth about −19 mm/s of shift, and a p electron +1."]}, "run_times": {"this_property": ["r²SCAN single point with electric field gradients (6 atoms, 2,904 k-points): 21 s on 16 vCPUs (Intel Xeon).", "r²SCAN single point with electric field gradients (6 atoms, 1,440 k-points): 20 s on 4 vCPUs (AMD EPYC).", "r²SCAN single point (6 atoms, 648 k-points): 14 s on 4 vCPUs (AMD EPYC).", "Together these used 7.9 vCPU-minutes."]}}